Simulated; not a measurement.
{"property": "migration barrier of a dopant or an impurity", "host": "Sc2O3", "host_structure": "bixbyite", "guest": "Cl", "defect": "interstitial Cl", "charge": -1, "unpaired_electrons": 0, "choice_of_charge": "A rough first look in r²SCAN tried the charges +1 and −1. This one was taken as the lowest of those over part of the gap. It needn't be the stable one at a given Fermi level.", "definition": "The highest point of the lowest path that was found on which the guest can travel without end in at least one direction, counted from the defect's lowest form (a form is a relaxed local minimum), at a fixed charge and spin. As for diffusion in equilibrium, the path needn't pass through that form, though a guest that starts there has to get out of it first. The guest may take a host atom's site while that atom stays beside it (within 3.3 Å for the lowest form, unless the path has a lower one, and about 4.7 Å on the way, or 0.3 Å more in the larger cell). It leaves out the energy to form the defect, and any trapping at others.", "method": "Plane-wave PAW DFT in our DFT code, on the host's r²SCAN lattice, with the supercell fixed and all atoms free. Forms were relaxed from many starts and joined by climbing-image elastic bands, in r²SCAN at 420 eV, in 80 sites with one mean-value k-point. The search then went on from its low forms and hops in 320 sites with the Γ point. In all it took 90 relaxations and 45 bands in r²SCAN. r²SCAN's barrier is from single points on the deciding structures, at 520 eV with one mean-value k-point. HSE06's adds to each of those the change from r²SCAN to HSE06 in the 80-site cell, where both relaxed the forms and the bands. HSE06 had no search of its own. The barrier has no spin polarisation. Single points at 420 eV, with the searches' k-points, then tested the lowest form and the highest saddle against r²SCAN's triplet and, if that lay under 2.5 eV above, against a start with opposite spins. Warnings about magnetism can come from those. A charged cell has a uniform background, and no correction, which would nearly cancel in a barrier. There is no zero-point, thermal, spin–orbit or added dispersion term.", "known_errors": "Against measured barriers of interstitials, r²SCAN missed 13 in covalent semiconductors, mostly silicon, by 0.11 eV on average (at worst 0.75 too low); 5 of H, Li and He in TiO₂, SnO₂ and In₂O₃ by 0.42 eV on average (at worst 1.15 too low); and 10 loosely measured ones, most in nitrides, by 0.43 eV on average (at worst 1.15 too low). HSE06 did about as well. None was of a halogen or in HfO₂, ZrO₂ or Al₂O₃, and a measured barrier can include trapping or be along a harder direction. The search can miss a lower form or path. A second one, with other random starts and twice the effort, moved 3 of 97 barriers by over 0.1 eV. VASP, on the same structures, came within 0.02 eV of 18 r²SCAN barriers of closed-shell defects in hosts with a gap, on average, and 0.11 at worst.", "doubts": ["Some of these results are doubtful; see the notes after them."], "migration_barrier_eV": {"r2SCAN": 1.77, "HSE06": 1.81}, "r2SCAN_barrier_is_for_travel": "in all three dimensions", "directions": {"about": "These are r²SCAN's as relaxed, and those by extent count from form A. Directions and planes are in the conventional cell, and stand for their equivalents, which together may span more dimensions than one path does. All but the lowest had a lighter search, and so are upper bounds.", "r2SCAN_barriers_by_extent_of_travel_eV": {"in all three dimensions": 1.77}, "if_it_never_rests_on_a_host_site": {"r2SCAN_barrier_eV": 2.88, "from_a_form_whose_r2SCAN_energy_is_eV": 0.16, "which_is": "Cl between the sites. Nearest to the guest are 3 Sc at 2.39 Å, 3 O at 2.54 to 2.55 Å, 1 Sc at 2.71 Å and 3 O at 2.76 Å."}}, "path": {"about": "Structures and energies here are r²SCAN's as relaxed, before the final single points, and energies count from form A. A letter stands for all of a form's copies by symmetry, and a hop may be taken either way. Up to five of the lowest forms are listed, with those on the path. Other atoms than those named may lie well off their sites.", "forms": {"A": {"r2SCAN_energy_eV": 0.0, "is": "Cl 0.6 Å from a site of O, with a displaced O atom 2.5 Å from it. Nearest to the guest are 4 Sc at 2.29 to 2.63 Å, 1 O at 2.55 Å and 5 O at 2.75 to 2.85 Å."}, "B": {"r2SCAN_energy_eV": 0.05, "is": "Cl 0.6 Å from a site of O, with a displaced O atom 2.6 Å from it. Nearest to the guest are 4 Sc at 2.31 to 2.61 Å and 5 O at 2.62 to 2.84 Å."}, "C": {"r2SCAN_energy_eV": 0.16, "is": "Cl between the sites. Nearest to the guest are 3 Sc at 2.39 Å, 3 O at 2.54 to 2.55 Å, 1 Sc at 2.71 Å and 3 O at 2.76 Å."}, "D": {"r2SCAN_energy_eV": 7.18, "is": "Cl between the sites. Nearest to the guest are 2 O at 1.78 to 1.80 Å."}}, "hops": [{"hop": 1, "between": ["A", "B"], "largest_moves": "O by 2.3 Å, O by 2.2 Å and Cl by 1.1 Å", "r2SCAN_energies_along_it_eV": [0.0, 0.27, 0.98, 1.44, 1.77, 1.32, 0.9, 0.52, 0.33, 0.05], "is_the_highest": true}, {"hop": 2, "between": ["C", "B"], "largest_moves": "O by 1.9 Å and Cl by 1.5 Å", "r2SCAN_energies_along_it_eV": [0.16, 0.34, 0.84, 0.66, 0.39, 0.15, 0.05]}, {"hop": 3, "between": ["C", "A"], "largest_moves": "Cl by 2.1 Å and O by 2.1 Å", "r2SCAN_energies_along_it_eV": [0.16, 0.32, 0.56, 0.82, 1.02, 0.71, 0.35, 0.0]}], "a_sequence_of_hops_that_repeats": [1, 2, 3], "at_the_highest_saddle": "Nearest to the guest are 4 Sc at 2.38 to 2.53 Å and 6 O at 2.65 to 2.92 Å."}, "r2SCAN_as_relaxed_by_sites_in_the_supercell_eV": {"80": 1.6, "320": 1.77, "80, for the larger cell's form and saddle": 1.59}, "structures": {"about": "The cells are the host's r²SCAN ones. The atoms are those within 4.5 Å of the guest, in Å from it, as r²SCAN relaxed them. The saddle needn't lie beside the lowest form.", "space_group": "Ia-3 (206)", "conventional_cell_ang": [[9.835, 0.0, 0.0], [0.0, 9.835, 0.0], [0.0, 0.0, 9.835]], "supercell_ang": [[-9.835, 9.835, 9.835], [9.835, -9.835, 9.835], [9.835, 9.835, -9.835]], "lowest_form": ["Cl 0.00 0.00 0.00", "Sc 1.54 0.41 1.64", "Sc -1.65 0.30 -1.64", "Sc 1.26 -1.77 -1.23", "O -2.34 -1.01 -0.14", "Sc -1.10 -2.05 1.23", "O 2.53 -1.00 0.39", "O 2.23 1.73 0.00", "O -2.37 1.53 -0.09", "O -0.19 -1.02 -2.64", "O 0.29 -0.88 2.70", "O 0.23 1.72 -2.29", "O 0.03 1.82 2.32", "O 0.21 -3.14 -0.11", "Sc -1.59 2.85 1.28", "O 2.57 -0.55 -2.33", "Sc 1.17 3.17 -1.15", "O -2.41 -1.04 2.42", "Sc -1.23 0.41 3.43", "Sc -3.56 0.21 1.09", "Sc 3.66 0.42 -0.79", "Sc 1.12 0.40 -3.60", "O -0.09 3.94 0.36", "O -3.03 -0.94 -2.53", "O -2.72 1.65 2.63", "O -2.54 1.78 -2.77", "O 2.77 1.50 2.72", "O -2.42 -3.39 0.50", "Sc -3.62 -2.32 -1.05", "O -0.22 -3.58 2.59", "O 2.14 -3.25 -2.25"], "highest_saddle": ["Cl 0.00 0.00 0.00", "Sc -1.18 0.81 -1.90", "Sc 1.76 0.75 1.43", "Sc -0.70 -1.92 1.36", "Sc 1.56 -1.45 -1.36", "O -2.56 0.43 -0.52", "O 0.58 -0.60 2.63", "O 2.79 -0.68 0.24", "O 0.19 -0.70 -2.80", "O -1.27 2.50 -0.70", "O 0.54 -2.87 -0.17", "O 0.32 2.12 2.16", "O 2.42 2.00 -0.13", "O -2.15 -0.75 2.21", "O 0.63 2.03 -2.51", "Sc -0.96 0.72 3.26", "O -2.15 -2.81 0.26", "Sc -1.20 3.24 1.11", "Sc -3.49 0.60 1.13", "O 2.89 -0.25 -2.47", "O -2.61 -0.68 -2.70", "Sc 1.36 3.48 -1.24", "O -2.43 1.99 2.39", "Sc -3.38 -1.89 -1.25", "Sc 3.94 0.73 -0.93", "Sc 1.48 0.71 -3.78", "O 0.13 -3.34 2.52", "O 3.02 1.77 2.56", "O -2.22 2.09 -3.09", "Sc -0.98 -4.17 -0.94", "Sc -1.33 -1.75 -3.82", "O 0.25 4.41 0.31", "O 2.79 -2.81 2.12", "O 2.44 -2.93 -2.37", "Sc -3.29 2.79 -1.28"]}, "notes_on_the_results": {"doubts": ["In r²SCAN a form with the displaced host atom further from the guest, or the host further rearranged, lies up to 0.6 eV below the lowest compact form. It isn't the zero here, so the barrier may be too low by that much, or the defect may break up before it travels."]}, "warnings_in_any_run_including_those_set_aside": {"cutoff_below_recommended": "The cutoff of 420 eV is below the recommended 500 eV.", "changed_orbitals": "An atom's p, d or f electrons moved to other orbitals or atoms between two SCF runs.", "lost_moment": "An atom or the cell lost its initial magnetic moment."}, "run_times": ["a first look at one charge, with several r²SCAN relaxations side by side, in our DFT code (81 atoms): 190 s on 16 vCPUs (AMD EPYC).", "a stretch of the search, which is many r²SCAN relaxations and elastic bands, in our DFT code, 2 runs (81 to 321 atoms): 3,590 to 5,829 s each on 16 vCPUs (AMD EPYC).", "r²SCAN single point, in our DFT code, 2 runs (81 atoms): 17 to 19 s each on 16 vCPUs (AMD EPYC).", "r²SCAN single point, at the higher cutoff and on the finer mesh, in our DFT code, 4 runs (321 atoms): 158 to 199 s each on 16 vCPUs (AMD EPYC).", "relaxations in r²SCAN and then in HSE06, in our DFT code, 3 runs (81 atoms): 70 to 74 s each on 16 vCPUs (AMD EPYC).", "elastic bands in r²SCAN and then in HSE06, with their ends' relaxations, in our DFT code (81 atoms): 398 s on 16 vCPUs (AMD EPYC).", "HSE06 single point, in our DFT code (81 atoms): 61 s on 16 vCPUs (AMD EPYC).", "r²SCAN single points that test a closed shell against spin-polarised states, in our DFT code, 3 runs (81 to 321 atoms): 54 to 349 s each on 16 vCPUs (AMD EPYC)."]}